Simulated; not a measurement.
{"material": "amorphous SiO₂/largely crystalline HfO₂ with an oxide layer of 75% Dy and 25% Nb", "family": "dipole layers between amorphous silica and largely crystalline hafnia", "design": {"dopant": "Dy", "codopant": "Nb", "share": 25}, "added_cations_1e14_per_cm2": {"Dy": 5.44, "Nb": 1.81}, "method": "Learned potentials made this structure. NEP89 quenched the two films, and PET-MAD relaxed them, and then, with every mass set to 25 u, melted the middle of the stack at 5000 K, held it at 3200 K for 4.5 ps, cooled it to 1400 K in 9 ps and then to 100 K, and relaxed it. r²SCAN in our DFT code at 500 eV (PAW, Γ point, dipole correction) then relaxed it for up to 12 steps, towards 0.12 eV/Å. Atoms tagged 0 stayed where the potentials put them, and those tagged 2 moved as one body. The undoped stacks' and crystalline oxides' values were calculated beforehand in our DFT code, with the same PAW files. A threshold shift is the vacuum step of a blank, which is the same stack with a layer of HfO₂, less this stack's. The learned potential is poor for open 4f shells, so it melted Y in place of Dy, and only the DFT relaxation tells the two apart. There Dy is trivalent, with its 4f electrons held in the core, so their levels are left out of the gap.", "check_against_measurements": "This method missed its check: for six elements, differences between mean shifts were 0.32 V off, where 0.25 was allowed and predicting no change gives 0.44. That supports a large change's direction, and not its size. The other quantities are unchecked. Measured with Dy alone, in other stacks: about −0.25 V from a 1 nm cap, of which an unknown share reached the interface (Van Elshocht et al., Journal of Vacuum Science and Technology B 27, 209, 2009). No measured shift was compared for Nb.", "limits": "There is no silicon channel, gate metal or fixed charge, and the layer was put at the interface by hand. The potentials have no explicit long-range electrostatics. PET-MAD's energies favour large dipoles more than r²SCAN's do, so it probably exaggerates differences between layers. The slab's free faces can set its gap. The melt's height is fixed by an assumed volume for each oxide, which the added thickness mostly repeats.", "note": "This is one small glass. Its step scatters from glass to glass by 0.6 to 1.2 V, depending on the layer, so only the mean of many is a prediction. A state's shares are as our DFT code divides it among the atoms, and another division would give other shares.", "caution": "Some of these results are doubtful; see the notes after them.", "zero_of_the_shifts": "The blank only adds HfO₂ to HfO₂, which should shift nothing, yet its vacuum step lies 0.26 ± 0.05 V from that of the stack with no layer, for an unknown cause. So the zero of these shifts is unsure by about that much, and those from the blank were mostly more negative than the measured ones.", "threshold_shift_of_all_cells_V": {"mean": -0.32, "standard_error": 0.066, "cells": 128, "mean_from_the_stack_with_no_layer": -0.056}, "r2SCAN": {"vacuum_step_hafnia_less_silica_eV": 0.008, "slab_gap_eV": 2.899, "highest_filled_state_shares": {"O": 0.95, "Si": 0.0, "Hf": 0.05, "Dy": 0.0, "Nb": 0.0}, "lowest_empty_state_shares": {"O": 0.35, "Si": 0.02, "Hf": 0.02, "Dy": 0.02, "Nb": 0.6}, "threshold_shift_V": -1.501, "largest_force_left_eV_per_angstrom": 0.109, "dopants": {"Dy": {"effective_coordination_number": 4.67, "oxygen_bond_angstrom": 2.234, "share_of_its_oxygens_on_Si": 0.46, "share_of_its_oxygens_on_Hf": 0.46}, "Nb": {"effective_coordination_number": 4.72, "oxygen_bond_angstrom": 1.94, "share_of_its_oxygens_on_Si": 0.36, "share_of_its_oxygens_on_Hf": 0.45}}, "Si_O_Si_bridges": 42, "oxygens_on_one_Si": 12, "O_O_bonds": 0}, "HSE06_on_that_structure": {"vacuum_step_hafnia_less_silica_eV": -0.056, "slab_gap_eV": 3.997}, "structure_from_the_learned_potentials": {"cell_angstrom": [10.5, 10.5, 29.0], "elements": "O Si Si O O Si Si O O Si O O Si O O O O O Si O O O O O O O O O Si O O Si O O O Si Si O O O Si O O O Si O O Si O O Si Si Si O Si O O O O Si O O Si Si Si O Si Si O O O O Hf Hf O Hf Hf O O O Hf Hf O O O O O O O O O O Hf O O O Hf Hf Hf O O O O O O Hf O Hf O O O O O O O O O Hf Hf Hf O O O Hf O O O Hf O O Hf Hf Hf O O Hf O O Hf O O Hf O Hf O O Dy O O O Dy O O O Nb Dy Dy O Dy O O O Dy Nb O O", "tags": "1000101111101001001100001010101011101111000010000101110001101010001001101211121122121222121222211212211122211212112222212111111212112122221111221111111111111111111111", "positions_angstrom": [[10.184, 0.133, 9.762], [2.773, 7.508, 5.925], [5.548, 6.995, 6.729], [3.584, 1.217, 7.67], [2.628, 2.109, 10.029], [3.217, 6.475, 8.436], [10.354, 4.948, 10.478], [1.281, 2.364, 12.392], [4.376, 0.007, 9.723], [4.391, 9.917, 11.215], [7.71, 2.608, 9.068], [2.497, 7.604, 7.525], [1.746, 7.674, 13.566], [8.548, 8.969, 5.767], [0.393, 4.509, 6.504], [8.948, 8.852, 11.278], [6.854, 7.806, 7.241], [10.115, 5.268, 8.867], [3.913, 1.482, 9.241], [4.876, 8.349, 11.204], [9.142, 8.653, 8.338], [6.147, 5.694, 5.968], [2.276, 0.732, 5.538], [8.913, 0.657, 7.304], [1.398, 4.4, 10.783], [10.33, 0.14, 5.16], [8.702, 0.833, 12.02], [8.212, 4.478, 7.211], [8.859, 10.451, 10.707], [4.796, 1.503, 5.388], [9.388, 3.984, 11.321], [2.027, 4.667, 6.458], [2.952, 6.873, 9.96], [0.674, 8.541, 12.563], [7.634, 0.116, 9.633], [0.05, 9.358, 8.758], [6.281, 3.429, 9.222], [2.976, 10.082, 11.866], [5.591, 0.1, 12.145], [2.95, 7.17, 12.591], [6.69, 4.342, 6.668], [7.545, 0.778, 5.044], [4.416, 7.71, 5.773], [2.776, 3.269, 6.048], [5.253, 0.6, 13.706], [5.593, 3.934, 7.811], [2.401, 5.958, 5.49], [9.656, 5.201, 7.319], [9.346, 6.672, 6.708], [6.149, 1.962, 13.927], [8.824, 0.057, 5.772], [2.25, 3.068, 11.292], [10.402, 7.989, 11.224], [0.7, 8.358, 9.853], [1.202, 10.078, 5.865], [2.55, 5.073, 7.946], [4.798, 6.534, 8.09], [10.242, 6.403, 11.253], [5.134, 2.44, 9.757], [6.364, 1.635, 5.801], [6.708, 4.648, 10.185], [6.475, 1.238, 7.383], [6.264, 5.359, 11.595], [3.366, 1.736, 6.155], [7.773, 1.135, 8.367], [0.888, 9.844, 7.456], [3.845, 7.069, 11.283], [8.456, 7.984, 7.033], [6.737, 3.186, 5.556], [3.574, 3.54, 12.15], [5.538, 9.741, 14.519], [1.851, 8.677, 5.272], [4.465, 3.358, 19.726], [4.56, 2.088, 23.53], [9.667, 4.614, 20.352], [9.5, 5.85, 18.734], [1.181, 8.747, 19.788], [2.809, 0.939, 23.954], [2.79, 2.092, 20.135], [9.054, 5.989, 16.647], [2.807, 10.005, 22.427], [6.313, 10.004, 22.425], [10.055, 2.071, 19.741], [4.56, 3.34, 21.948], [2.928, 9.837, 20.326], [6.312, 8.631, 23.895], [9.81, 8.63, 23.906], [8.071, 8.592, 21.944], [4.736, 5.766, 11.373], [2.808, 6.192, 23.955], [0.863, 4.7, 18.403], [4.56, 0.616, 22.139], [9.808, 4.75, 22.431], [8.06, 5.868, 22.135], [6.311, 0.939, 23.953], [4.844, 1.772, 18.705], [8.013, 9.371, 19.493], [4.56, 7.338, 23.527], [1.148, 3.209, 19.789], [1.052, 8.592, 21.944], [8.062, 3.342, 21.946], [9.861, 9.673, 20.227], [8.474, 4.041, 18.123], [6.209, 9.474, 20.29], [1.059, 0.619, 22.138], [2.807, 4.751, 22.433], [4.559, 5.866, 22.14], [2.205, 2.193, 16.045], [5.076, 6.609, 18.845], [6.312, 3.38, 23.901], [7.912, 0.98, 19.18], [8.062, 0.619, 22.135], [1.038, 6.366, 14.106], [9.04, 2.109, 16.469], [1.059, 3.341, 21.951], [2.806, 8.631, 23.895], [6.31, 6.19, 23.954], [8.062, 2.086, 23.529], [6.31, 4.752, 22.43], [2.448, 5.919, 18.607], [4.561, 8.591, 21.944], [6.361, 3.952, 20.178], [0.583, 7.156, 18.69], [8.137, 2.888, 19.804], [8.564, 9.47, 17.481], [1.555, 2.084, 17.94], [2.738, 7.356, 19.961], [8.062, 7.338, 23.526], [6.218, 4.112, 12.655], [9.806, 3.378, 23.905], [8.048, 7.779, 16.478], [3.178, 0.642, 18.657], [1.056, 7.339, 23.528], [2.77, 4.672, 20.277], [9.807, 6.186, 23.956], [9.81, 10.0, 22.429], [9.81, 0.935, 23.956], [1.058, 5.867, 22.14], [4.575, 8.282, 19.812], [8.182, 7.364, 18.885], [0.618, 3.857, 15.936], [4.967, 5.83, 16.949], [2.81, 3.381, 23.906], [1.059, 2.085, 23.533], [2.289, 8.851, 14.534], [4.274, 9.354, 18.184], [7.139, 8.533, 12.951], [8.295, 8.25, 14.617], [6.09, 7.422, 16.328], [0.916, 1.179, 15.106], [1.587, 0.298, 13.27], [1.325, 9.99, 18.274], [3.883, 4.392, 17.969], [5.194, 4.528, 15.197], [4.618, 3.391, 13.829], [0.835, 4.301, 13.77], [10.007, 0.742, 17.935], [3.378, 0.657, 16.544], [3.984, 9.034, 16.068], [7.111, 6.587, 12.134], [3.289, 6.8, 16.802], [2.859, 3.602, 14.669], [8.098, 2.868, 12.647], [9.3, 3.862, 16.209], [9.068, 3.926, 14.293], [3.806, 1.341, 13.907]]}, "structure_after_r2SCAN": {"cell_angstrom": [10.5, 10.5, 29.0], "elements": "O Si Si O O Si Si O O Si O O Si O O O O O Si O O O O O O O O O Si O O Si O O O Si Si O O O Si O O O Si O O Si O O Si Si Si O Si O O O O Si O O Si Si Si O Si Si O O O O Hf Hf O Hf Hf O O O Hf Hf O O O O O O O O O O Hf O O O Hf Hf Hf O O O O O O Hf O Hf O O O O O O O O O Hf Hf Hf O O O Hf O O O Hf O O Hf Hf Hf O O Hf O O Hf O O Hf O Hf O O Dy O O O Dy O O O Nb Dy Dy O Dy O O O Dy Nb O O", "tags": "1000101111101001001100001010101011101111000010000101110001101010001001101211121122121222121222211212211122211212112222212111111212112122221111221111111111111111111111", "positions_angstrom": [[10.166, 0.098, 9.785], [2.773, 7.508, 5.925], [5.548, 6.995, 6.729], [3.584, 1.217, 7.67], [2.615, 1.989, 9.992], [3.217, 6.475, 8.436], [10.312, 4.841, 10.456], [1.215, 2.168, 12.31], [4.412, -0.076, 9.659], [4.402, 9.766, 11.129], [7.711, 2.594, 9.071], [2.497, 7.604, 7.525], [1.68, 7.462, 13.516], [8.548, 8.969, 5.767], [0.393, 4.509, 6.504], [8.914, 8.73, 11.2], [6.854, 7.806, 7.241], [10.115, 5.268, 8.867], [3.931, 1.409, 9.237], [4.88, 8.198, 11.12], [9.142, 8.653, 8.338], [6.147, 5.694, 5.968], [2.276, 0.732, 5.538], [8.913, 0.657, 7.304], [1.34, 4.26, 10.743], [10.33, 0.14, 5.16], [8.635, 0.658, 12.029], [8.212, 4.478, 7.211], [8.817, 10.341, 10.686], [4.796, 1.503, 5.388], [9.327, 3.86, 11.246], [2.027, 4.667, 6.458], [2.904, 6.818, 9.956], [0.637, 8.368, 12.51], [7.62, 0.079, 9.596], [0.05, 9.358, 8.758], [6.269, 3.399, 9.214], [2.973, 9.895, 11.755], [5.584, -0.05, 12.064], [2.944, 7.032, 12.581], [6.69, 4.342, 6.668], [7.545, 0.778, 5.044], [4.416, 7.71, 5.773], [2.776, 3.269, 6.048], [5.228, 0.39, 13.635], [5.593, 3.934, 7.811], [2.401, 5.958, 5.49], [9.656, 5.201, 7.319], [9.346, 6.672, 6.708], [6.113, 1.752, 13.865], [8.824, 0.057, 5.772], [2.18, 2.926, 11.25], [10.366, 7.871, 11.158], [0.682, 8.308, 9.817], [1.202, 10.078, 5.865], [2.55, 5.073, 7.946], [4.798, 6.534, 8.09], [10.199, 6.295, 11.214], [5.138, 2.388, 9.745], [6.364, 1.635, 5.801], [6.698, 4.628, 10.148], [6.475, 1.238, 7.383], [6.196, 5.226, 11.589], [3.366, 1.736, 6.155], [7.773, 1.135, 8.367], [0.888, 9.844, 7.456], [3.824, 6.95, 11.266], [8.456, 7.984, 7.033], [6.737, 3.186, 5.556], [3.485, 3.411, 12.107], [5.508, 9.504, 14.403], [1.851, 8.677, 5.272], [4.307, 2.891, 19.562], [4.399, 1.543, 23.358], [9.481, 4.098, 20.177], [9.31, 5.382, 18.59], [1.026, 8.264, 19.612], [2.648, 0.394, 23.782], [2.636, 1.606, 19.984], [8.909, 5.541, 16.508], [2.645, 9.46, 22.254], [6.151, 9.459, 22.252], [9.894, 1.58, 19.555], [4.398, 2.796, 21.776], [2.768, 9.337, 20.157], [6.15, 8.086, 23.722], [9.648, 8.085, 23.734], [7.909, 8.048, 21.771], [4.67, 5.617, 11.323], [2.646, 5.647, 23.783], [0.652, 4.212, 18.24], [4.398, 0.071, 21.967], [9.646, 4.205, 22.258], [7.898, 5.324, 21.963], [6.149, 0.394, 23.781], [4.7, 1.315, 18.549], [7.862, 8.929, 19.343], [4.398, 6.793, 23.354], [0.982, 2.715, 19.63], [0.89, 8.047, 21.771], [7.9, 2.798, 21.774], [9.716, 9.188, 20.057], [8.314, 3.565, 17.942], [6.053, 9.002, 20.13], [0.897, 0.074, 21.965], [2.645, 4.207, 22.261], [4.397, 5.321, 21.968], [2.165, 1.842, 15.958], [5.08, 6.187, 18.726], [6.15, 2.835, 23.729], [7.756, 0.509, 18.996], [7.9, 0.074, 21.962], [0.996, 6.128, 14.01], [8.961, 1.659, 16.253], [0.897, 2.796, 21.778], [2.644, 8.086, 23.722], [6.148, 5.646, 23.781], [7.9, 1.541, 23.356], [6.148, 4.208, 22.258], [2.238, 5.428, 18.413], [4.399, 8.046, 21.771], [6.204, 3.469, 20.013], [0.395, 6.67, 18.548], [7.979, 2.405, 19.64], [8.428, 9.048, 17.34], [1.423, 1.632, 17.797], [2.6, 6.875, 19.713], [7.9, 6.793, 23.354], [6.137, 3.912, 12.556], [9.644, 2.833, 23.732], [7.939, 7.354, 16.37], [3.029, 0.174, 18.514], [0.895, 6.794, 23.355], [2.588, 4.186, 20.081], [9.645, 5.642, 23.783], [9.648, 9.455, 22.256], [9.648, 0.39, 23.783], [0.896, 5.322, 21.967], [4.433, 7.816, 19.656], [8.027, 6.926, 18.689], [0.554, 3.47, 15.824], [4.861, 5.483, 16.865], [2.648, 2.836, 23.734], [0.897, 1.54, 23.36], [2.203, 8.631, 14.488], [4.157, 8.924, 18.04], [7.13, 8.391, 12.96], [8.305, 7.966, 14.563], [5.965, 7.077, 16.146], [0.88, 0.874, 14.984], [1.528, 0.061, 13.152], [1.184, 9.514, 18.098], [3.756, 3.982, 17.799], [5.169, 4.235, 15.107], [4.541, 3.144, 13.762], [0.79, 4.041, 13.736], [9.862, 0.271, 17.76], [3.283, 0.253, 16.4], [3.956, 8.668, 15.929], [7.018, 6.44, 12.183], [3.174, 6.408, 16.696], [2.802, 3.325, 14.614], [8.02, 2.708, 12.549], [9.226, 3.419, 16.102], [9.025, 3.63, 14.194], [3.767, 1.112, 13.808]]}, "notes_on_the_results": {"known_limit": "Where our DFT code holds a lanthanide's 4f shell in the core, it uses pslibrary's PAW files with an added f projector. That projector was set by agreement with VASP, so a repeat in VASP isn't wholly independent. "}, "run_times": ["melt and quench of 2 cells with the learned potential PET-MAD, 64 runs (166 atoms): 2,020 to 5,031 s each on 4 vCPUs (AMD EPYC, Intel Xeon).", "r²SCAN relaxation in our DFT code, 128 runs (166 atoms): 117 to 952 s each on 16 vCPUs (AMD EPYC, Intel Xeon).", "HSE06 single point in our DFT code, 4 runs (166 atoms): 514 to 1,185 s each on 16 vCPUs (AMD EPYC, Intel Xeon)."]}